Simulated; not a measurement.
{"formula": "Gd2B5", "space_group": "P2_1/c", "property": "optical response and colour of a metal", "method": {"name": "r²SCAN", "program": "dft", "known_error": "In our tests on 21 metals, its reflectance near 633 nm missed the measured one by 4 percentage points in the median, but by 19 to 28 in copper, TiN and AuAl₂, and in an earlier test by 38 in VN."}, "notes": ["The spectrum is that of independent particles, without local fields or spin–orbit coupling. The free electrons' damping isn't calculated, but taken as 0.1 eV. The transitions between bands are smeared by 0.1 eV, and their lifetimes, which would smooth peaks and dips, are left out.", "A reflectance is a flat surface's at normal incidence, and the colour is that of its mirror reflection in daylight. They and ε are means over polarisations. The film is free-standing and has that mean ε, and the sunlight is AM1.5G. The sphere is far smaller than the wavelength, and a value for a range is a mean over photon energy.", "These are the figures of the magnetic order that is given, and can change much with that order. The plasma energy and colour can be far off if the moments are false. r²SCAN misplaces the f levels of Gd, so the transitions from or to them are unreliable.", "The lowest plasmon is taken as the first energy at which ε₁ rises through zero with an ε₂ under 2, or under 5 if that zero is sharp. The strongest peak of energy loss can lie far higher. Over 8 eV ε₁ often grazes zero, so the plasmon can be many eV wide, and another zero could have counted. Its energy hasn't been tested against measurement.", "The remaining notes are on the crystal's structure and ground state.", "r²SCAN can choose the wrong magnetic order in a metal."], "values": {"unscreened_plasma_energy_of_free_electrons_eV": 1.51, "least_unscreened_plasma_energy_over_polarisations_eV": 1.32, "polarisation_of_plasmon_and_onset": "in the direction in which the crystal conducts best", "lowest_plasmon_eV": 17.41, "interband_onset_eV": null, "reflectance_percent": {"450 nm": 39, "550 nm": 44, "633 nm": 44, "650 nm": 44}, "permittivity_at_633_nm": {"ε1": 4.8, "ε2": 15}, "interband_ε2": {"0.5 eV": 46, "0.75 eV": 37, "1 eV": 28, "1.25 eV": 21, "1.5 eV": 17, "2 eV": 15, "3 eV": 9.9, "5 eV": 7.5}, "colour_CIELAB": {"L*": 72, "a*": -1, "b*": 6, "C*": 6}, "sunlight_absorbed_by_an_opaque_piece_percent": 53, "daylight_through_a_10_nm_film_percent": 33, "width_of_hyperbolic_range_eV": 0.0, "absorption_of_a_small_sphere_in_water_um2_per_um3": {"400 to 700 nm": 17, "700 to 1350 nm": 6.6}, "mean_interband_ε2_from_800_to_2500_nm": 28}, "structure": {"cell": {"a": 7.126, "b": 7.163, "c": 7.178, "beta": 102.23}, "sites": [["Gd", "4e", 0.2317, 0.191, 0.1301], ["Gd", "4e", 0.2399, 0.6844, 0.2569], ["B", "4e", 0.0775, 0.5069, 0.9298], ["B", "4e", 0.3157, 0.5016, 0.9623], ["B", "4e", 0.4971, 0.1728, 0.4603], ["B", "4e", 0.4972, 0.5386, 0.8266], ["B", "4e", 0.4996, 0.5901, 0.5902]], "relaxed_in": "r²SCAN", "starting_structure": "a measured one from the Crystallography Open Database"}, "ground_state": {"method": "r²SCAN", "program": "dft", "energy_above_hull_meV_per_atom": 0, "magnetic_order": "antiferromagnetic"}, "notes_on_the_results": {"notes": ["The free electrons' plasma energy is 1.51 eV (1.6 along c, 1.5 perpendicular to the bc plane and 1.3 along b). The plasmon is given for light polarised in the direction in which the crystal conducts best. That polarisation's ε₁ first rises through zero at 0.14 eV, but with an ε₂ of 111 that is too damped to count as a plasmon. The lowest zero that is sharp, or has little loss, is the plasmon at 17.41 eV.", "For light polarised in the direction in which the crystal conducts best, the ε₂ of the transitions between bands is already over 1 at 0.3 eV, the lowest energy that is looked at, so no onset is given. A clear window, in which it stays under 1 just above the plasmon, is looked for only where the plasmon lies under 5 eV.", "At 633 nm, depending on the polarisation, the reflectance runs from 43 to 47%, a contrast of 5 points by the unrounded values.", "The absorption of a small sphere of it in water has no strong, clear peak between 0.5 and 5 eV, but rises to 46 μm² per μm³ by 5 eV. The sphere's plasmon needs ε₁ near −3.5 and a small ε₂.", "From 0.80 eV to 1.56 eV, ε₁ is negative for one polarisation and positive for another, and that is the widest of several such stretches. But to count as hyperbolic it has to be larger in size than ε₂ in both, and no such range is 0.05 eV wide. Within that stretch it comes nearest at 1.24 eV, where ε is −3.1 + 22i at 6° from c and 6.1 + 20i along b."]}, "run_times": {"this_property": ["r²SCAN single point with independent-particle optics (28 atoms, 240 k-points, 209 empty bands, spin-polarised): 7.4 h on 16 vCPUs (AMD EPYC)."]}}